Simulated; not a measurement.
{"formula": "TiV2PtN", "space_group": "P4/mmm", "property": "electric field gradients and quadrupole couplings", "method": {"name": "r²SCAN", "program": "dft", "known_error": "In our tests on 74 crystals, none a known magnet or with a U, 83 quadrupole couplings lay typically 10% from the measured ones, but small ones can be far off, and in four salts with nearly degenerate d orbitals Fe's Mössbauer splittings were mostly 1.6 to 3 times too large."}, "notes": ["The gradients are for atoms at rest. Vzz is the tensor's principal value of largest size. A coupling is the size of eQVzz/h, for the isotope's tabulated quadrupole moment Q (Stone, IAEA, INDC(NDS)-0833, 2021).", "Spin–orbit coupling is left out, which can move the gradients at and beside Pt. In our tests it moved some heavy elements' by next to nothing, and Bi's in Bi₂Se₃ by over half.", "The remaining notes are on the crystal's structure and ground state.", "r²SCAN can give a metal moments that are too large, or that the real one lacks, and can choose the wrong order."], "caution": "Some of these results are doubtful; see the notes after them.", "values": {"sites": {"Ti": {"Vzz_1e21_V_per_m2": -5.93, "asymmetry": 0.09, "isotope": "49Ti", "quadrupole_coupling_size_MHz": 35.4, "highest_NQR_line_MHz": 7.58}, "V": {"Vzz_1e21_V_per_m2": -6.16, "asymmetry": 0.06, "Vzz_axis": "at right angles to c (towards a neighbouring N)", "isotope": "51V", "quadrupole_coupling_size_MHz": 7.74, "highest_NQR_line_MHz": 1.66}, "Pt": {"Vzz_1e21_V_per_m2": null}, "N": {"Vzz_1e21_V_per_m2": 0.43, "asymmetry": 0.66, "isotope": "14N", "quadrupole_coupling_size_MHz": 0.214, "highest_NQR_line_MHz": 0.196}}}, "structure": {"cell": {"a": 3.931, "c": 4.123}, "sites": [["Ti", "1a", 0, 0, 0], ["V", "2e", 0, 0.5, 0.5], ["Pt", "1c", 0.5, 0.5, 0], ["N", "1b", 0, 0, 0.5]], "relaxed_in": "r²SCAN", "starting_structure": "a calculated one from the Alexandria database"}, "ground_state": {"method": "r²SCAN", "program": "dft", "energy_above_hull_meV_per_atom": 0, "magnetic_order": "antiferromagnetic"}, "notes_on_the_results": {"notes": ["In 10²¹ V/m², Vzz comes out as −6.2 (asymmetry 0.00) at Pt. That isn't given as a value, since it's what is left of large parts that cancel, on which our codes have disagreed.", "Among the atoms of V, Vzz lies along 2 different directions.", "By Löwdin's projections, V's d orbitals hold 3.84 electrons, and dxy + dx²−y² − (dxz + dyz)/2 − dz² is +0.13, with z along the axis of Vzz. These counts move charge from anions to cations, so they compare only between sites with like neighbours, and to about 0.03 electron. A positive imbalance makes Vzz more positive, but uneven p orbitals, which aren't counted, often outweigh it.", "At Ti and N, a coarser mesh of k-points may change the gradient by up to a quarter, or by 0.04 × 10²¹ V/m² where it is small.", "The gradients are those of the magnetic state, whose order, uneven filling of the orbitals or slight distortion can give a site a gradient or an asymmetry that the structure's symmetry forbids. Where it makes a site's atoms differ, the largest is given. Vzz runs from −6.20 to −3.89 at Pt. An NQR line leaves out the hyperfine field of that order, which would split it.", "The remaining notes are on the crystal's structure and ground state.", "In its magnetic order, a distortion shifts atoms by up to 0.02 Å, which is averaged out in the structure that is given."]}, "run_times": {"this_property": ["r²SCAN single point with electric field gradients, 2 runs (20 atoms, spin-polarised): 26 s (350 k-points) and 31 s (704 k-points) on 16 vCPUs (AMD EPYC).", "r²SCAN single point (20 atoms, 350 k-points, spin-polarised): 32 s on 16 vCPUs (AMD EPYC).", "Together these used 24 vCPU-minutes."]}}